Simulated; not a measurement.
{"formula": "Mg6Ir2Zn", "space_group": "P4_2/mnm", "property": "relaxed structure and formation energy", "method": {"name": "r²SCAN", "program": "our DFT code", "known_error": "On alloys and other crystals with few anions or none in our tests, it missed measured formation enthalpies by 0.05 eV per atom and volumes by 1.5% on average. Its competing phases and elements may have used any of our builds. Put on one zero, their energies agreed within 0.13 meV per atom in nine of ten, but about one magnetic run in fifty ended in another state."}, "notes": ["The values with spin–orbit coupling rest on a further run, with no atom moved. All the others leave it out. In our tests on six compounds, our DFT code and VASP differed by 0.01 eV per atom on average in the coupling's effect on the formation energy.", "The hull is built from a list of measured and predicted phases of these elements, in the same method. Most of those were relaxed by a learned potential and then loosely by DFT, which in a few left the potential's cell as it was.", "In our tests the cohesive energies of 22 transition metals missed by 0.4 eV per atom on average, and a compound carries its elements' errors in proportion.", "The states at the Fermi level are averaged over about 0.1 eV.", "A label such as Mg1 counts that element's sites, in the structure's order.", "The formation energy is relative to hcp Mg, fcc Ir and hcp Zn.", "Our list of phases has no other structure of this formula, so none was compared."], "structure": {"cell": {"a": 8.445, "c": 4.245}, "sites": [["Mg", "4f", 0.3529, 0.3529, 0], ["Mg", "8i", 0.016, 0.3155, 0], ["Ir", "4g", 0.3189, 0.6811, 0], ["Zn", "2a", 0, 0, 0]], "relaxed_in": "r²SCAN", "before_relaxation": {"source": "a calculated one from the Alexandria database", "space_group": "P4_2/mnm", "cell": {"a": 8.525, "c": 4.268}, "sites": [["Mg", "4f", 0.3499, 0.3499, 0], ["Mg", "8i", 0.0135, 0.316, 0], ["Ir", "4g", 0.3216, 0.6784, 0], ["Zn", "2a", 0, 0, 0]]}}, "values": {"formation_energy_eV_per_atom": -0.268, "energy_above_hull_meV_per_atom": 80, "cohesive_energy_eV_per_atom": 3.16, "band_gap_eV": 0.0, "states_at_fermi_level_per_eV_per_atom": 0.28, "unenhanced_sommerfeld_coefficient_mJ_per_K2_per_mol_of_atoms": 0.65, "density_g_per_cm3": 6.53, "volume_Å3_per_atom": 16.82, "magnetic_order": "none", "formation_energy_with_spin_orbit_eV_per_atom": -0.256, "band_gap_with_spin_orbit_eV": 0.0, "states_at_fermi_level_with_spin_orbit_per_eV_per_atom": 0.3, "dimensions_of_bonding": 3, "is_polar": false, "nearest_neighbours_Å": {"Mg–Zn": 2.67, "Mg–Ir": 2.78}, "neighbours": {"Mg1": "2 Zn at 2.76 Å, 4 Ir (2 at 2.79 and 2 at 2.95 Å) and 6 Mg (2 at 2.86 and 4 at 2.90 Å) [cuboctahedron]", "Mg2": "1 Zn at 2.67 Å, 3 Ir (2 at 2.78 and 1 at 2.83 Å) and 8 Mg at 2.86 to 3.13 Å", "Ir": "10 Mg at 2.78 to 2.95 Å and 2 Zn at 3.03 Å [cuboctahedron]", "Zn": "8 Mg (4 at 2.67 and 4 at 2.76 Å) and 4 Ir at 3.03 Å [cuboctahedron]"}, "lowest_mixture_of_other_formulas": [{"formula": "Mg3Ir", "space_group": "P6_3cm", "share_of_atoms": 0.696, "formation_energy_eV_per_atom": -0.35, "structure_is_from": "the Materials Project"}, {"formula": "Mg2IrZn3", "space_group": "R-3m", "share_of_atoms": 0.222, "formation_energy_eV_per_atom": -0.386, "structure_is_from": "Alexandria"}, {"formula": "Mg44Ir7", "space_group": "F-43m", "share_of_atoms": 0.082, "formation_energy_eV_per_atom": -0.228, "structure_is_from": "the Materials Project"}], "energy_above_that_mixture_meV_per_atom": 80}, "notes_on_the_results": {"notes": ["DFT reaches this structure both by itself and after a learned potential has taken the relaxation's first steps. No distortion of lower symmetry was looked for, except any that an order of spins or orbitals brings, so the crystal may be unstable against one.", "No lower state came from starting with parallel or opposed spins.", "Its electrons could fill whole bands, but these overlap the next by at least 1.99 eV."]}, "run_times": {"relaxation_and_ground_state": ["The learned potential PET-MAD, first guess at the structure, which DFT may not use (18 atoms): 17 s on 4 vCPUs (AMD EPYC).", "Our DFT code, r²SCAN single point, 9 runs (18 atoms): from 14 s (160 k-points, light settings) to 39 s (108 k-points, spin-polarised, light settings) on 4 vCPUs (Intel Xeon), summing to 4.0 min.", "Our DFT code, r²SCAN single point, 5 runs (spin-polarised, light settings): from 12 s (18 atoms, 108 k-points) to 35 s (36 atoms, 96 k-points) on 16 vCPUs (Intel Xeon), summing to 1.8 min.", "Our DFT code, r²SCAN relaxation, 2 runs (18 atoms): 9 s (72 k-points, 4 steps) and 16 s (160 k-points, 6 steps) on 16 vCPUs (Intel Xeon).", "Our DFT code, r²SCAN single point with band energies (18 atoms, 160 k-points, bands at 103 k-points): 17 s on 16 vCPUs (Intel Xeon).", "Our DFT code, r²SCAN single point with density of states (18 atoms, 64 k-points, 512-point k-mesh for the density of states): 11 s on 16 vCPUs (AMD EPYC).", "Our DFT code, r²SCAN+SOC single point with density of states (18 atoms, 64 k-points, 512-point k-mesh for the density of states): 23 s on 16 vCPUs (AMD EPYC).", "Together these used 67 vCPU-minutes."]}}